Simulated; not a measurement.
{"formula": "W2Ru5Ir", "space_group": "I4/mmm", "property": "electric field gradients and quadrupole couplings", "method": {"name": "r²SCAN", "program": "dft", "known_error": "In our tests on 74 crystals, 83 quadrupole couplings of various elements lay typically 10% from the measured ones, and within 25% four times in five, though small ones can be far off."}, "notes": ["Spin–orbit coupling is left out, which can move the gradients at and beside W and Ir. In our tests it moved some heavy elements' by next to nothing, and Bi's in Bi₂Se₃ by over half."], "caution": "Some of these results are doubtful; see the notes after them.", "values": {"sites": null}, "structure": {"cell": {"a": 5.431, "c": 7.667}, "sites": [["W", "4c", 0, 0.5, 0], ["Ru", "2a", 0, 0, 0], ["Ru", "8f", 0.25, 0.25, 0.25], ["Ir", "2b", 0, 0, 0.5]], "relaxed_in": "r²SCAN", "starting_structure": "a calculated one from the Alexandria database"}, "ground_state": {"method": "r²SCAN", "program": "dft", "energy_above_hull_meV_per_atom": 50, "magnetic_order": "none"}, "notes_on_the_results": {"notes": ["The gradients are for atoms at rest. Vzz is the tensor's principal value of largest size, in 10²¹ V/m², and η its asymmetry. C_Q is the size of eQVzz/h, for ¹⁹¹Ir, which has spin 3/2 and Q = +816 mb (Stone, IAEA, INDC(NDS)-0833, 2021). A site's number counts its element's sites in the structure's order. None is given as a value, since a gradient at Ir didn't settle.", "The gradient at Ir didn't settle, since its Vzz of about +0.20 changes by 0.33 on a coarser mesh of k-points.", "Vzz at other sites: W −1.50, Ru1 +0.74, Ru2 +0.50.", "At another element's site that isn't called unsure, a coarser mesh of k-points may change the gradient by up to a quarter, or by 0.04 × 10²¹ V/m² where it is small.", "The remaining notes are on the crystal's structure and ground state.", "Another structure of this formula, one from OQMD in space group Amm2, lies 50 meV per atom below the crystal."]}, "run_times": {"this_property": ["r²SCAN single point with electric field gradients (8 atoms, 15×15×15 k-mesh, 800 eV cutoff): 22 s on 16 vCPUs (AMD EPYC).", "r²SCAN single point with electric field gradients (8 atoms, 12×12×12 k-mesh, 800 eV cutoff): 57 s on 4 vCPUs (AMD EPYC).", "Together these used 9.7 vCPU-minutes."]}}